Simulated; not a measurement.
{"formula": "CaCd2IrO6", "space_group": "P2_1/c", "property": "orbital make-up of the electronic states", "method": {"name": "r²SCAN, with Löwdin's projections of the states", "program": "our DFT code", "known_error": "In our tests on 61 crystals, our DFT code and VASP agreed within 0.05 eV on a centre and 1 point on a share nine times in ten, but another choice of orbitals often changes a share by 10 to 60% of itself, and typically moves a centre by 0.1 eV, or by 0.3 for an early metal's d and 0.7 for a metal's p."}, "notes": ["Our DFT code projects the states on free atoms' orbitals, made orthogonal by Löwdin's method, and our own script averages over energy, so counts and shares are approximate.", "A shell's centre is the mean energy of the middle 80% of its filled states, over all its element's atoms, and its marks are the means around their 10% and 90% points. Its count includes its share of the bonds, so a formally empty shell has one too.", "What a shell has below the lowest energy that is counted, as in the 2s bands of N, O and F, is left out, so its count can be short.", "In our tests against measurement (in arXiv:1505.05245 and arXiv:2007.11150), r²SCAN put the d states of Zn and Cd 1.6 to 3.2 eV too high.", "Energies are from the valence-band top, and states are counted down to −12 eV, or −17 for Cd 4d. A shell may have gaps between its marks, so its centre is a mean and needn't be a level. Weight in a distant band can pull a mark far out, and the centre too.", "The shares of the highest filled and the lowest empty state are means over any states that are degenerate with them. Those within 0.3 eV can differ, since a flatter band nearby can outweigh that state.", "The rest of the states lies in shells that aren't named, such as most elements' outer s, or in no orbital, as between the atoms. Most metals' empty p shells aren't projected on, so their neighbours' counts and shares take in part of that weight.", "The empty d shell of Ca is projected on for the shares, and not for the counts.", "The d shell of Ca is wide enough to take in part of the neighbours' states, so its weight in the filled states can be too high.", "These states are calculated without spin–orbit coupling, which would split Ir 5d.", "The remaining notes are on the crystal's structure and ground state.", "With spin–orbit coupling a gap in r²SCAN is usually too narrow, so it needn't be nearer the real one than the gap without.", "The magnetic orders were compared without spin–orbit coupling, which is strong on Ir, and can change which is lowest.", "r²SCAN can choose the wrong magnetic order, or give one to a crystal that really has none."], "caution": "The crystal's structure or ground state is in some doubt; see the notes after the results.", "structure": {"cell": {"a": 5.536, "b": 5.671, "c": 9.713, "beta": 124.35}, "sites": [["Ca", "2a", 0, 0, 0], ["Cd", "4e", 0.2481, 0.0452, 0.743], ["Ir", "2d", 0.5, 0, 0.5], ["O", "4e", 0.1606, 0.075, 0.2759], ["O", "4e", 0.2591, 0.6672, 0.0488], ["O", "4e", 0.4202, 0.2182, 0.0784]], "relaxed_in": "r²SCAN", "starting_structure": "a calculated one from the Alexandria database"}, "values": {"filled_shells": {"Cd 4d": {"electrons_per_atom": 9.9, "centre_eV": -7.08, "lower_mark_eV": -7.5, "upper_mark_eV": -5.5}, "Ir 5d": {"electrons_per_atom": 6.0, "centre_eV": -4.89, "lower_mark_eV": -7.1, "upper_mark_eV": -0.5}, "O 2p": {"electrons_per_atom": 5.1, "centre_eV": -2.83, "lower_mark_eV": -6.3, "upper_mark_eV": -0.8}}, "shares_within_0.3_eV_of_the_valence_band_top_percent": {"O 2p": 62, "Ir 5d": 31, "Cd 4d": 2, "Ca 3d": 1, "the rest": 4}, "shares_within_0.3_eV_of_the_conduction_band_bottom_percent": {"Ir 5d": 48, "O 2p": 42, "Ca 3d": 2, "Cd 4d": 1, "the rest": 7}, "shares_of_the_highest_filled_state_percent": {"O 2p": 63, "Ir 5d": 31, "Cd 4d": 2, "Ca 3d": 1, "the rest": 2}, "shares_of_the_lowest_empty_state_percent": {"Ir 5d": 52, "O 2p": 32, "Ca 3d": 4, "Cd 4d": 1, "the rest": 12}}, "ground_state": {"method": "r²SCAN", "program": "our DFT code", "energy_above_hull_meV_per_atom": 17, "magnetic_order": "antiferromagnetic"}, "notes_on_the_results": {"notes": ["The remaining notes are on the crystal's structure and ground state.", "The ground state's band edges weren't searched for again with spin–orbit coupling, so its gap with that may be too wide.", "Without a U, the gap in r²SCAN of a compound with moments on an open d shell can be several times too narrow."]}, "run_times": {"this_property": ["Our DFT code, r²SCAN single point with density of states, 2 runs (40 atoms, 80 k-points, 360-point k-mesh for the density of states, spin-polarised): 3.9 to 4.4 min each on 16 vCPUs (Intel Xeon).", "Of these, the runs added for the analysis of the shells (methods run: r²SCAN) used 62 vCPU-minutes.", "Of these, the runs added for the analysis of the band edges (methods run: r²SCAN) used 71 vCPU-minutes.", "A calculation may also rest on runs that weren't added for it."]}}